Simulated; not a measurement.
{"property": "core-level binding energies and their shifts (XPS)", "surface": "Ru(0001), with a quarter layer of O in hcp hollows (2×2)", "species": "C2H4 (ethylene), adsorbed whole. 2 of its C are each bonded to 1 Ru of the surface.", "structure_from": "r²SCAN+rVV10 in our DFT code relaxed it, after a search with a learned potential. It's the lowest structure found in which the adsorbate stays whole, and its reactions, which may lead lower, weren't searched for. In that functional it lies at -1.33 eV from the clean slab and the free adsorbate.", "series": ["Core levels after adsorption of the C2 hydrocarbons on Ru(0001), with a quarter layer of O in hcp hollows (2×2), changing the order of the C–C bond", "Core levels after adsorption of C2H4 on metals with adsorbed O, changing the metal, with its usual cover of O", "Core levels after adsorption of C2H4 on the metals, nitrides and oxides that meet in selective deposition, changing the surface", "Core levels after adsorption of C2H4 on Ru(0001), changing how the surface is ended"], "slab": "The slab was cut from the bulk crystal, with 4 atomic layers. The lowest 2 are held at the bulk's places. Here its cell has 64 Ru, 4 O, 2 C and 4 H in all, on 1.01 nm², which makes 0.99 of the added species per nm².", "definition": "A binding energy is the energy that takes one electron out of that atom's core shell, with the other electrons relaxed and the nuclei held, as in the main line of an X-ray photoelectron spectrum (XPS). It counts from the Fermi level. For a shift from a gas, the clean face's work function is added. A shift is this line less the other, so that a positive one is a higher binding energy. Its initial-state part is the change in the depth of the shell's Kohn–Sham level without a hole, and its final-state part is the rest, which is negative where the hole is better screened. Satellites, multiplets and vibrations are left out.", "method": "Plane-wave PAW DFT in VASP 6.6.1, in r²SCAN, RPBE and PBEsol, all on that one structure, with a cutoff of 450 eV, real-space projectors, Gaussian smearing of 0.15 eV, a shifted 3×3 mesh, and the Coulomb kernel cut off across the vacuum. The PAW files are Ru, O, C and H. Each energy is the difference of two self-consistent total energies, with and without the hole (ΔSCF). The hole is spherical and has no spin, and the rest of the core is frozen. The runs have no spin. The electron goes to the Fermi level. Our own classical correction, for a charge and its mirror image with the calculated dipole, takes out the repulsion of the hole's periodic images. Charges are Bader's, from critic2, and count the hole's own. They're only a rough guide to a shift, since a hole makes its atom's basin swell, and the border between two atoms of one element moves easily. So a species' gain of Bader electrons overstates what the hole draws from the slab, most of all where its atom is bonded to the surface. A bond here is a distance within about 0.4 Å of the sum of two covalent radii.", "scale": "The calculation gives only differences, so each functional is made to match one measured line of each element, which no shift depends on: C 1s at 290.84 eV in CH4 gas (as given by Wang and Chong, 2025); Ru 3d5/2 at 280 eV from the Fermi level in ruthenium (as given by the X-Ray Data Booklet).", "known_errors": "Our lab check was on faces of metals, clean and with atoms or small molecules. r²SCAN missed 19 measured shifts of the substrate's own top atoms by 0.07 eV on average, or 20% of their mean size (RPBE by 0.06 eV and PBEsol by 0.06 eV), and by 0.1 at most, and had the right sign in 15 of the 15 of 0.2 eV or more. It missed 34 binding energies by 0.20 eV on average, or 0.05% (RPBE by 0.26 eV and PBEsol by 0.27 eV), and by 0.7 at most. In a change of those from one species or surface to another it missed by 0.29 eV, or 23% of the changes' mean size. That met our own marks. On the molecules by which we chose the PAW files, r²SCAN's shifts differed on average from those of all-electron PySCF, whose whole core relaxes, by 0.05 eV for C (1%; 10 molecules; 0.03 eV in the final-state part alone) and 0.34 eV for Ru (5%; 3 molecules; 0.07 eV in the final-state part alone). In tests on Al, Cu or Ru, a line moved by 0.02 eV on average and 0.07 at most with the holes twice as far apart, at the same coverage (6 holes, in PBEsol); by 0.01 eV on average and 0.02 at most with a finer k-mesh (6 holes, in PBEsol); by 0.04 eV on average and 0.14 at most with a cutoff of 600 eV and exact projectors (6 holes, in r²SCAN). At the top of a tall species the holes' distance moved one by 0.11 eV. No thicker slab of a metal was tested. No shift of a surface species from a free molecule was checked against measurements, and such a one also has the error of the face's vacuum level. The lines are for this coverage, and include the field of the species in the other cells. In three PBEsol tests outside metals, a quarter of the coverage moved a line by 0.14 to 0.37 eV, or 14 to 27% of the species' change to the vacuum level. A line also depends on its structure: bonds 0.02 Å shorter moved one molecule's Hf 4f by 0.22 eV.", "substrate": {"about": "Its own lines are of a hole in a supercell of 96 atoms of the bulk crystal, at the slab's calculated lattice. The scales' crystals have lattices of their own, so even a pure metal's line can differ a little from the one that sets its scale.", "binding_energy_eV": {"Ru 3d5/2": {"r²SCAN": 279.99, "RPBE": 280.0, "PBEsol": 279.99}}, "clean_face's_work_function_eV": {"r²SCAN": 5.21, "RPBE": 5.02, "PBEsol": 5.3}, "work_function_with_the_species_in_r²SCAN_eV": 4.82}, "lines": [{"line": "C 1s", "atom": "C1", "which_is": "C in C2H4, bonded to 2 H and C, and to Ru of the surface", "atoms_like_it_with_itself": 2, "bond_lengths_ang": {"H": [1.08, 1.09], "C": [1.4], "surface Ru": [2.27]}, "height_over_the_clean_face's_outermost_heavy_atom_ang": 1.1, "binding_energy_eV": {"r²SCAN": 283.49, "RPBE": 283.54, "PBEsol": 283.59}, "shifts": [{"from": "free C2H4's C bonded to 2 H and C", "eV": {"r²SCAN": -2.13, "RPBE": -2.25, "PBEsol": -2.04}, "initial-state_part_in_r²SCAN_eV": 1.33, "final-state_part_in_r²SCAN_eV": -3.46}], "in_r²SCAN": {"bader_charge_without_and_with_the_hole_e": [-0.18, -1.23], "species'_gain_of_bader_electrons_with_the_hole": 0.73, "correction_for_the_hole's_images_already_included_eV": -0.01}}, {"line": "Ru 3d5/2", "atom": "Ru2", "which_is": "surface Ru bonded to 9 Ru, and to 2 C of the species", "atoms_like_it_with_itself": 1, "bond_lengths_ang": {"Ru": "2.66 to 2.72", "species C": [2.27, 2.27]}, "height_over_the_clean_face's_outermost_heavy_atom_ang": -1.1, "binding_energy_eV": {"r²SCAN": 279.62, "RPBE": 279.65, "PBEsol": 279.66}, "shifts": [{"from": "the substrate's own line", "eV": {"r²SCAN": -0.38, "RPBE": -0.34, "PBEsol": -0.33}, "initial-state_part_in_r²SCAN_eV": -0.4, "final-state_part_in_r²SCAN_eV": 0.02}], "in_r²SCAN": {"bader_charge_without_and_with_the_hole_e": [0.08, -0.21], "correction_for_the_hole's_images_already_included_eV": 0.0}}], "agreement_of_the_functionals": {"shifts_whose_sign_they_agree_on": 2, "shifts_whose_sign_they_disagree_on": 0, "their_mean_span": "0.13 eV, or 10% of the shifts' mean size"}, "clean_face's_top_atoms'_binding_energies_in_r²SCAN_eV": ["Ru bonded to O and 9 Ru, 1.1 Å deep: 280.10", "Ru bonded to 9 Ru, 1.2 Å deep: 279.49", "Ru bonded to 12 Ru, 3.2 Å deep: 280.20"], "structure": {"about": "In Å, with z along the outward normal. The atoms with lines are numbered, and the rest of the species and the slab's nearest atoms follow.", "cell_ang": [[10.788, 0.0, 0.0], [-5.394, 9.343, 0.0], [0.0, 0.0, 19.0]], "atoms": ["C1 0.00 0.00 0.00", "Ru2 0.12 0.74 -2.15", "C 0.70 1.21 0.00", "H 0.19 2.13 0.27", "H 1.77 1.20 0.19", "H 0.54 -0.92 0.19", "H -1.05 -0.02 0.27", "O -2.63 -0.83 -1.10", "O 0.11 3.90 -1.10", "O 2.83 -0.83 -1.10", "Ru -1.24 1.52 -4.29", "Ru 0.11 -0.83 -4.31", "Ru 1.48 1.53 -4.31", "Ru 1.39 -1.66 -2.23", "Ru 2.83 0.83 -2.23", "Ru -1.17 -1.65 -2.22", "Ru -2.59 0.83 -2.22", "Ru -1.32 3.04 -2.22", "Ru 1.55 3.05 -2.22"]}, "run_times": ["the ground state of a slab in VASP, in PBEsol and then RPBE and then r²SCAN (74 atoms): 1,069 s on 16 vCPUs (Intel Xeon).", "a core hole of a slab in VASP, in PBEsol and then RPBE and then r²SCAN, 2 runs (74 atoms): 1,446 to 1,640 s each on 16 vCPUs (AMD EPYC, Intel Xeon)."]}